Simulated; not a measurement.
{"material": "Ir(001) on TiO₂(101) (rutile structure)", "family": "metal films on oxides and halides", "design": {"metal": "Ir(001)", "substrate": "TiO2(101)"}, "interface": "Ir(001) on TiO₂(101) (rutile structure)", "metal_structure": "fcc", "model": "A clean film on a clean face, at 0 K. It is strained to a common cell with at least six of its atoms to a layer, and never to a smaller one or a multiple of that, even where the two lattices match, so it usually meets the face at many different sites. The work of adhesion is the work to part them, or twice the metal's surface energy if that is less. The contact angle follows from it by the Young–Dupré equation.", "method": "r²SCAN+rVV10 with PAW at 450 eV, in the DFT code. The learned potential PET-MAD searched for the face's reconstruction and the film's placing, and DFT relaxed the lowest that it found, with the ceramic's lower half held and the film's outer layers rigid. There is no dipole correction. Each material's crystal and surface energy, and an insulator's band edges, were calculated once beforehand, and aren't among this design's timed runs.", "check_against_measurements": {"summary": "The work of adhesion was compared with published wetting, mostly read at second hand (Harding 1970, Ogino 1973, Li 1992, Gladkikh 2015, and others). Nearly all is of liquid drops, whose works were divided by 0.78, the median ratio of the liquids' measured tensions to the calculated surface energies. On 46 pairs, changes were 0.73 J/m² off, against 0.84 for predicting none, but changes of substrate alone were no better than predicting none, and Fe, Co and Ni on silica came out about 1 J/m² too low. So the least change is supported only for a change of metal. A single contact angle, fitted to all pairs, does better, at 0.60. Pairs that reacted in the laboratory were left out, though some are allowed here, such as Ti on MgO. The angle was not scored, and the height and the barrier are unchecked. Three pairs that were found later, on Y₂O₃ and BaTiO₃, were missed by 0.4 to 0.6 J/m², and leave those figures nearly as they are. Only 16 of the listed crystals were compared, so the rest are unchecked, as are films of Sb, Bi and compounds.", "properties": {"work of adhesion": {"bar": "missed, with an error in a change of 0.73 J/m² where at most 0.45 was allowed, and 73% of signs right where 80% were needed", "least_change_taken_as_resolved": "0.8 J/m²"}}, "failed": {"a work of adhesion's change between two substrates": "an error in a change of 0.68 J/m², against a bar of 0.45 and 0.60 for predicting no change"}}, "warnings": ["There is no Hubbard U, and no spin unless the metal is a magnet, so electrons that pass to the oxide's cations are poorly described."], "caution": "Some of these results are doubtful; see the notes after them.", "work_of_adhesion_J_per_m2": 2.13, "work_to_part_J_per_m2": 2.13, "work_to_part_before_sides_relax_J_per_m2": 3.73, "work_to_part_by_PET_MAD_J_per_m2": 1.32, "given_back_as_sides_relax_J_per_m2": {"film": 0.08, "ceramic": 1.51}, "contact_angle_degrees": 114, "metal_surface_energy_J_per_m2": 3.55, "ceramic_surface_energy_mean_of_both_faces_J_per_m2": 1.44, "first_layer_above_highest_ceramic_atom_angstrom": 1.53, "first_layer_to_nearest_ceramic_atom": {"Ir–O": {"least_angstrom": 1.98, "mean_angstrom": 2.22, "film_atoms": 10, "film_atoms_near_the_least": 8, "near_means_within_angstrom": 0.35}, "Ir–Ti": {"least_angstrom": 2.76, "mean_angstrom": 2.9, "film_atoms": 10, "film_atoms_near_the_least": 10, "near_means_within_angstrom": 0.35}}, "in_the_top_angstrom_of_a_cell_of_the_bare_face": "2 O and 2 Ti", "area_angstrom2": 75.0, "film_principal_strains": [0.0143, 0.0054], "angle_as_laid_between_film_shortest_in_plane_bond_and_face_shortest_repeat_degrees": 0.0, "k_mesh": [5, 2, 1], "electron_barrier_with_HSE06_edges_eV": 1.2, "ceramic_HSE06_gap_on_its_mesh_eV": 3.39, "barrier_range_over_the_middle_atoms_eV": 0.71, "barrier_definition": "The bulk's HSE06 conduction edge, lined up on the electrostatic potential at the slab's middle atoms, less the slab's r²SCAN+rVV10 Fermi level. The range is the span of those atoms' line-ups. That span is between single sites of a thin, relaxed slab, and isn't the mean's error. In 173 test designs the innermost atoms alone moved the mean by at most about 0.25 eV.", "bulk_HSE06_and_r2SCAN_edges_seconds_on_16_CPUs": 7, "structure_relaxed_by_PET_MAD": {"cell_angstrom": [[-5.452, 0.0, 0.0], [0.0, -13.75, 0.0], [0.0, 0.0, 27.404]], "elements": ["O", "O", "O", "O", "O", "O", "Ti", "Ti", "Ti", "Ti", "Ti", "Ti", "O", "O", "O", "O", "O", "O", "O", "O", "O", "O", "O", "O", "Ti", "Ti", "Ti", "Ti", "Ti", "Ti", "O", "O", "O", "O", "O", "O", "O", "O", "O", "O", "O", "O", "Ti", "Ti", "Ti", "Ti", "Ti", "Ti", "O", "O", "O", "O", "O", "O", "O", "O", "O", "O", "O", "O", "Ti", "Ti", "Ti", "Ti", "Ti", "Ti", "O", "O", "O", "O", "O", "O", "Ir", "Ir", "Ir", "Ir", "Ir", "Ir", "Ir", "Ir", "Ir", "Ir", "Ir", "Ir", "Ir", "Ir", "Ir", "Ir", "Ir", "Ir", "Ir", "Ir", "Ir", "Ir", "Ir", "Ir", "Ir", "Ir", "Ir", "Ir", "Ir", "Ir", "Ir", "Ir", "Ir", "Ir", "Ir", "Ir", "Ir", "Ir", "Ir", "Ir"], "positions_angstrom": [[-4.374, -5.907, 5.5], [-4.374, -1.323, 5.5], [-4.374, -10.49, 5.5], [-1.648, -5.552, 5.5], [-1.648, -0.968, 5.5], [-1.648, -10.135, 5.5], [-3.099, -9.409, 6.308], [-3.099, -4.825, 6.308], [-3.099, -0.242, 6.308], [-0.374, -6.633, 6.308], [-0.374, -2.05, 6.308], [-0.374, -11.216, 6.308], [-2.025, -7.781, 6.947], [-2.025, -3.198, 6.947], [-2.025, -12.364, 6.947], [-4.751, -8.261, 6.947], [-4.751, -3.677, 6.947], [-4.751, -12.844, 6.947], [-0.508, -5.957, 7.987], [-0.508, -1.374, 7.987], [-0.508, -10.54, 7.987], [-3.234, -5.501, 7.987], [-3.234, -0.918, 7.987], [-3.234, -10.084, 7.987], [-4.836, -9.01, 8.648], [-4.836, -4.426, 8.648], [-4.836, -13.593, 8.648], [-2.11, -7.032, 8.649], [-2.11, -2.449, 8.649], [-2.11, -11.615, 8.649], [-3.622, -7.772, 9.462], [-3.622, -3.189, 9.462], [-3.622, -12.355, 9.462], [-0.896, -8.27, 9.462], [-0.896, -3.686, 9.462], [-0.896, -12.853, 9.462], [-2.094, -5.99, 10.432], [-2.096, -1.424, 10.464], [-2.099, -10.574, 10.465], [-4.825, -5.466, 10.463], [-4.822, -0.866, 10.462], [-4.82, -10.052, 10.432], [-0.839, -9.302, 11.17], [-0.822, -4.554, 11.249], [-1.018, -0.116, 11.229], [-3.564, -6.743, 11.169], [-3.746, -2.182, 11.23], [-3.547, -11.491, 11.246], [-5.177, -7.83, 11.992], [-5.228, -3.162, 11.952], [-5.23, -12.302, 11.952], [-2.453, -8.21, 11.991], [-2.504, -3.736, 11.953], [-2.504, -12.88, 11.953], [-3.711, -6.041, 12.971], [-3.662, -1.393, 12.962], [-3.697, -10.487, 12.93], [-0.974, -5.554, 12.928], [-0.933, -0.894, 12.962], [-0.983, -9.998, 12.968], [-2.604, -9.111, 13.558], [-2.601, -4.548, 13.589], [-2.571, -13.871, 13.905], [-5.328, -6.928, 13.556], [-5.295, -2.166, 13.907], [-5.326, -11.49, 13.583], [-1.263, -7.95, 14.622], [-1.33, -3.298, 14.296], [-1.39, -12.349, 14.242], [-3.989, -8.088, 14.623], [-4.123, -3.691, 14.238], [-4.051, -12.737, 14.297], [-6.782, -9.409, 16.182], [-6.798, -6.583, 16.168], [-6.809, -3.909, 16.211], [-6.814, -1.136, 16.232], [-6.812, -12.136, 16.221], [-9.522, -9.461, 16.162], [-9.51, -6.633, 16.185], [-9.539, -3.906, 16.217], [-9.541, -1.159, 16.231], [-9.533, -12.135, 16.213], [-8.159, -10.758, 18.035], [-8.152, -8.028, 18.108], [-8.156, -5.277, 18.033], [-8.168, -2.514, 18.079], [-8.159, 0.249, 18.108], [-5.428, -10.761, 18.034], [-5.426, -8.011, 18.109], [-5.435, -5.278, 18.036], [-5.434, -2.538, 18.106], [-5.441, 0.224, 18.082], [-6.799, -9.394, 19.987], [-6.799, -6.643, 19.987], [-6.799, -3.893, 19.987], [-6.799, -1.143, 19.987], [-6.799, -12.144, 19.987], [-9.525, -9.394, 19.987], [-9.525, -6.643, 19.987], [-9.525, -3.893, 19.987], [-9.525, -1.143, 19.987], [-9.525, -12.144, 19.987], [-8.162, -10.768, 21.904], [-8.162, -8.018, 21.904], [-8.162, -5.268, 21.904], [-8.162, -2.518, 21.904], [-8.162, 0.232, 21.904], [-5.436, -10.768, 21.904], [-5.436, -8.018, 21.904], [-5.436, -5.268, 21.904], [-5.436, -2.518, 21.904], [-5.436, 0.232, 21.904]]}, "structure_relaxed_by_DFT": {"cell_angstrom": [[-5.452, 0.0, 0.0], [0.0, -13.75, 0.0], [0.0, 0.0, 27.404]], "elements": ["O", "O", "O", "O", "O", "O", "Ti", "Ti", "Ti", "Ti", "Ti", "Ti", "O", "O", "O", "O", "O", "O", "O", "O", "O", "O", "O", "O", "Ti", "Ti", "Ti", "Ti", "Ti", "Ti", "O", "O", "O", "O", "O", "O", "O", "O", "O", "O", "O", "O", "Ti", "Ti", "Ti", "Ti", "Ti", "Ti", "O", "O", "O", "O", "O", "O", "O", "O", "O", "O", "O", "O", "Ti", "Ti", "Ti", "Ti", "Ti", "Ti", "O", "O", "O", "O", "O", "O", "Ir", "Ir", "Ir", "Ir", "Ir", "Ir", "Ir", "Ir", "Ir", "Ir", "Ir", "Ir", "Ir", "Ir", "Ir", "Ir", "Ir", "Ir", "Ir", "Ir", "Ir", "Ir", "Ir", "Ir", "Ir", "Ir", "Ir", "Ir", "Ir", "Ir", "Ir", "Ir", "Ir", "Ir", "Ir", "Ir", "Ir", "Ir", "Ir", "Ir"], "positions_angstrom": [[-4.374, -5.907, 5.5], [-4.374, -1.323, 5.5], [-4.374, -10.49, 5.5], [-1.648, -5.552, 5.5], [-1.648, -0.968, 5.5], [-1.648, -10.135, 5.5], [-3.099, -9.409, 6.308], [-3.099, -4.825, 6.308], [-3.099, -0.242, 6.308], [-0.374, -6.633, 6.308], [-0.374, -2.05, 6.308], [-0.374, -11.216, 6.308], [-2.025, -7.781, 6.947], [-2.025, -3.198, 6.947], [-2.025, -12.364, 6.947], [-4.751, -8.261, 6.947], [-4.751, -3.677, 6.947], [-4.751, -12.844, 6.947], [-0.508, -5.957, 7.987], [-0.508, -1.374, 7.987], [-0.508, -10.54, 7.987], [-3.234, -5.501, 7.987], [-3.234, -0.918, 7.987], [-3.234, -10.084, 7.987], [-4.836, -9.01, 8.648], [-4.836, -4.426, 8.648], [-4.836, -13.593, 8.648], [-2.11, -7.032, 8.649], [-2.11, -2.449, 8.649], [-2.11, -11.615, 8.649], [-3.622, -7.772, 9.462], [-3.622, -3.189, 9.462], [-3.622, -12.355, 9.462], [-0.896, -8.27, 9.462], [-0.896, -3.686, 9.462], [-0.896, -12.853, 9.462], [-2.094, -5.981, 10.376], [-2.08, -1.432, 10.448], [-2.1, -10.584, 10.434], [-4.826, -5.457, 10.432], [-4.806, -0.861, 10.448], [-4.82, -10.06, 10.376], [-0.872, -9.342, 11.126], [-0.903, -4.499, 11.26], [-0.984, -0.1, 11.238], [-3.601, -6.699, 11.125], [-3.713, -2.205, 11.244], [-3.617, -11.546, 11.26], [-5.151, -7.852, 11.952], [-5.23, -3.155, 11.913], [-5.235, -12.282, 11.964], [-2.425, -8.188, 11.953], [-2.512, -3.76, 11.963], [-2.503, -12.888, 11.913], [-3.716, -6.045, 12.934], [-3.656, -1.384, 12.951], [-3.707, -10.443, 12.869], [-0.984, -5.599, 12.87], [-0.93, -0.908, 12.952], [-0.989, -9.994, 12.935], [-2.59, -9.092, 13.496], [-2.562, -4.656, 13.698], [-2.529, -13.883, 13.905], [-5.315, -6.947, 13.496], [-5.255, -2.16, 13.904], [-5.289, -11.394, 13.682], [-1.227, -7.972, 14.596], [-1.282, -3.345, 14.208], [-1.377, -12.344, 14.164], [-3.953, -8.068, 14.595], [-4.1, -3.697, 14.164], [-4.006, -12.698, 14.21], [-6.726, -9.453, 16.101], [-6.753, -6.529, 16.071], [-6.747, -3.87, 16.137], [-6.764, -1.127, 16.176], [-6.756, -12.148, 16.136], [-9.478, -9.508, 16.074], [-9.452, -6.585, 16.1], [-9.482, -3.89, 16.135], [-9.49, -1.161, 16.176], [-9.474, -12.167, 16.137], [-8.107, -10.758, 17.95], [-8.101, -8.027, 17.982], [-8.105, -5.29, 17.963], [-8.114, -2.521, 17.986], [-8.105, 0.24, 18.015], [-5.379, -10.748, 17.963], [-5.375, -8.01, 17.983], [-5.381, -5.28, 17.95], [-5.379, -2.527, 18.016], [-5.388, 0.233, 17.986], [-6.744, -9.394, 19.894], [-6.744, -6.644, 19.894], [-6.744, -3.894, 19.894], [-6.744, -1.144, 19.894], [-6.744, -12.144, 19.894], [-9.469, -9.394, 19.894], [-9.469, -6.644, 19.894], [-9.469, -3.894, 19.894], [-9.469, -1.144, 19.894], [-9.469, -12.144, 19.894], [-8.106, -10.769, 21.811], [-8.106, -8.019, 21.811], [-8.106, -5.269, 21.811], [-8.106, -2.519, 21.811], [-8.106, 0.231, 21.811], [-5.381, -10.769, 21.811], [-5.381, -8.019, 21.811], [-5.381, -5.269, 21.811], [-5.381, -2.519, 21.811], [-5.381, 0.231, 21.811]]}, "notes_on_the_results": {"warnings": ["The ceramic's top, from which the height is taken, is at its highest O, and 0.21 Å above the bare face's. Of the atoms in its outer 1 Å, 2 of 6 O have risen by 0.21 Å, 4 of 6 Ti have risen by 0.10 to 0.33 Å and 4 of 6 O have sunk by 0.18 to 0.22 Å. The rest have kept their heights within 0.1 Å."]}, "run_times": ["search of a film's placings with PET-MAD (112 atoms): 126 s on 16 vCPUs (AMD EPYC).", "r²SCAN+rVV10 relaxation of a slab, 5 runs (40 to 112 atoms): 44 to 687 s each on 16 vCPUs (AMD EPYC, Intel Xeon).", "r²SCAN+rVV10 levels of a slab (112 atoms): 60 s on 16 vCPUs (AMD EPYC)."]}